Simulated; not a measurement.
{"series": "On MgF₂(110), one Mg atom takes one SCH₃ after another", "what_changes": "their number", "about": "These values are gathered from the members' own records, and the series may have further members that aren't given here. A pair of members is compared in the methods that have both. The methods disagree on it if two put it in opposite orders, each by more than any stated margin, and it's otherwise too close to tell if one is within that margin. Signs are counted likewise. A percentage is null where the mean size is within the margin. Agreement between methods doesn't show that they're right.", "quantities": [{"quantity": "the energy to take up the last ligand from its acid, in eV", "methods_and_checks": ["A model of a step in thermal atomic layer etching. Materials and reagents are varied systematically, so this pair needn't be a known or workable etch. Each value is the energy of its equation's right side less the left, so a large positive one is a very unfavourable step. What isn't in square brackets is a gas. Each gas is the one written molecule, though some would condense or form dimers, as those of Al and Ga do strongly. Plane-wave PAW DFT, with no zero-point terms. Learned potentials proposed the structures, r²SCAN+rVV10 converged them, and any other method is a single point on those. RPBE has no dispersion term, so can put a state that dispersion binds, as it does a large adsorbed molecule, far too high. This sort missed our check against the temperatures at which chlorosilanes and TiCl₄ begin to etch fluoride powders, which tests only an order. Over 17 cases, the energy of an atom's whole removal from one flat face in r²SCAN+rVV10 put 28 of 38 like pairs (74%) in the measured order, where the mark was 75% and chance gives 50%. Those cases rest on seven slabs, and no other ligand or sort of surface was tested. With two or more ligands on the atom, one search alone can miss a far lower form. "], "members": [{"member": "1", "note": "[surface] + CH₃SH → [Mg with 1 SCH₃] + HF.", "r²SCAN+rVV10": 1.31, "HSE06-D3(BJ)": 1.11, "rev-vdW-DF2": 1.31, "RPBE": 1.56, "ωB97M-V": 1.27}, {"member": "2", "note": "[Mg with 1 SCH₃] + CH₃SH → [Mg with 2 SCH₃] + HF. By a learned potential, the surface with 2 SCH₃ on its Mg atom and 2 F fewer is metastable by about 0.2 eV.", "r²SCAN+rVV10": 1.47, "HSE06-D3(BJ)": 1.19, "rev-vdW-DF2": 1.53, "RPBE": 1.98, "ωB97M-V": 1.44}], "agreement": {"margin": 0.03, "all methods but RPBE": {"on_each_member's_sign": {"agree": 2, "disagree": 0}, "on_each_pair's_order": {"agree": 1, "disagree": 0}}, "all methods": {"on_each_member's_sign": {"agree": 2, "disagree": 0}, "on_each_pair's_order": {"agree": 1, "disagree": 0}}, "HSE06-D3(BJ) against r²SCAN+rVV10": {"on_each_member's_sign": {"agree": 2, "disagree": 0}, "on_each_pair's_order": {"agree": 1, "disagree": 0}, "mean_difference": -0.24, "mean_absolute_difference_as_percent_of_the_mean_size": 17.3, "mean_absolute_difference_in_changes_between_members_as_percent_of_their_mean_size": 50.0}, "rev-vdW-DF2 against r²SCAN+rVV10": {"on_each_member's_sign": {"agree": 2, "disagree": 0}, "on_each_pair's_order": {"agree": 1, "disagree": 0}, "mean_difference": 0.03, "mean_absolute_difference_as_percent_of_the_mean_size": 2.2, "mean_absolute_difference_in_changes_between_members_as_percent_of_their_mean_size": 37.5}, "ωB97M-V against r²SCAN+rVV10": {"on_each_member's_sign": {"agree": 2, "disagree": 0}, "on_each_pair's_order": {"agree": 1, "disagree": 0}, "mean_difference": -0.035, "mean_absolute_difference_as_percent_of_the_mean_size": 2.5, "mean_absolute_difference_in_changes_between_members_as_percent_of_their_mean_size": 6.3}, "RPBE against r²SCAN+rVV10": {"on_each_member's_sign": {"agree": 2, "disagree": 0}, "on_each_pair's_order": {"agree": 1, "disagree": 0}, "mean_difference": 0.38, "mean_absolute_difference_as_percent_of_the_mean_size": 27.3, "mean_absolute_difference_in_changes_between_members_as_percent_of_their_mean_size": 162.5}}}, {"quantity": "the energy for the atom to leave with its ligands, in eV", "methods_and_checks": ["A model of a step in thermal atomic layer etching. Materials and reagents are varied systematically, so this pair needn't be a known or workable etch. Each value is the energy of its equation's right side less the left, so a large positive one is a very unfavourable step. What isn't in square brackets is a gas. Each gas is the one written molecule, though some would condense or form dimers, as those of Al and Ga do strongly. Plane-wave PAW DFT, with no zero-point terms. Learned potentials proposed the structures, r²SCAN+rVV10 converged them, and any other method is a single point on those. RPBE has no dispersion term, so can put a state that dispersion binds, as it does a large adsorbed molecule, far too high. This sort missed our check against the temperatures at which chlorosilanes and TiCl₄ begin to etch fluoride powders, which tests only an order. Over 17 cases, the energy of an atom's whole removal from one flat face in r²SCAN+rVV10 put 28 of 38 like pairs (74%) in the measured order, where the mark was 75% and chance gives 50%. Those cases rest on seven slabs, and no other ligand or sort of surface was tested. With two or more ligands on the atom, one search alone can miss a far lower form. "], "members": [{"member": "1", "note": "[Mg with 1 SCH₃] → [vacancy] + MgF(SCH₃). In r²SCAN+rVV10 the vacancy can heal by 1.0 eV.", "r²SCAN+rVV10": 5.6, "HSE06-D3(BJ)": 5.43, "rev-vdW-DF2": 4.82, "RPBE": 3.47, "ωB97M-V": 5.37}, {"member": "2", "note": "[Mg with 2 SCH₃] → [vacancy] + Mg(SCH₃)₂. By a learned potential, the surface with 2 SCH₃ on its Mg atom and 2 F fewer is metastable by about 0.2 eV. In r²SCAN+rVV10 the vacancy can heal by 1.0 eV.", "r²SCAN+rVV10": 4.85, "HSE06-D3(BJ)": 4.85, "rev-vdW-DF2": 4.02, "RPBE": 2.19, "ωB97M-V": 4.65}], "agreement": {"margin": 0.03, "all methods but RPBE": {"on_each_member's_sign": {"agree": 2, "disagree": 0}, "on_each_pair's_order": {"agree": 1, "disagree": 0}}, "all methods": {"on_each_member's_sign": {"agree": 2, "disagree": 0}, "on_each_pair's_order": {"agree": 1, "disagree": 0}}, "HSE06-D3(BJ) against r²SCAN+rVV10": {"on_each_member's_sign": {"agree": 2, "disagree": 0}, "on_each_pair's_order": {"agree": 1, "disagree": 0}, "mean_difference": -0.085, "mean_absolute_difference_as_percent_of_the_mean_size": 1.6, "mean_absolute_difference_in_changes_between_members_as_percent_of_their_mean_size": 22.7}, "rev-vdW-DF2 against r²SCAN+rVV10": {"on_each_member's_sign": {"agree": 2, "disagree": 0}, "on_each_pair's_order": {"agree": 1, "disagree": 0}, "mean_difference": -0.805, "mean_absolute_difference_as_percent_of_the_mean_size": 15.4, "mean_absolute_difference_in_changes_between_members_as_percent_of_their_mean_size": 6.7}, "ωB97M-V against r²SCAN+rVV10": {"on_each_member's_sign": {"agree": 2, "disagree": 0}, "on_each_pair's_order": {"agree": 1, "disagree": 0}, "mean_difference": -0.215, "mean_absolute_difference_as_percent_of_the_mean_size": 4.1, "mean_absolute_difference_in_changes_between_members_as_percent_of_their_mean_size": 4.0}, "RPBE against r²SCAN+rVV10": {"on_each_member's_sign": {"agree": 2, "disagree": 0}, "on_each_pair's_order": {"agree": 1, "disagree": 0}, "mean_difference": -2.39, "mean_absolute_difference_as_percent_of_the_mean_size": 45.8, "mean_absolute_difference_in_changes_between_members_as_percent_of_their_mean_size": 70.7}}}, {"quantity": "the energy of the whole removal from this site, in eV", "methods_and_checks": ["A model of a step in thermal atomic layer etching. Materials and reagents are varied systematically, so this pair needn't be a known or workable etch. Each value is the energy of its equation's right side less the left, so a large positive one is a very unfavourable step. What isn't in square brackets is a gas. Each gas is the one written molecule, though some would condense or form dimers, as those of Al and Ga do strongly. Plane-wave PAW DFT, with no zero-point terms. Learned potentials proposed the structures, r²SCAN+rVV10 converged them, and any other method is a single point on those. RPBE has no dispersion term, so can put a state that dispersion binds, as it does a large adsorbed molecule, far too high. This sort missed our check against the temperatures at which chlorosilanes and TiCl₄ begin to etch fluoride powders, which tests only an order. Over 17 cases, the energy of an atom's whole removal from one flat face in r²SCAN+rVV10 put 28 of 38 like pairs (74%) in the measured order, where the mark was 75% and chance gives 50%. Those cases rest on seven slabs, and no other ligand or sort of surface was tested. With two or more ligands on the atom, one search alone can miss a far lower form. "], "members": [{"member": "1", "note": "[surface] + CH₃SH → [vacancy] + MgF(SCH₃) + HF. In r²SCAN+rVV10 the vacancy can heal by 1.0 eV.", "r²SCAN+rVV10": 6.91, "HSE06-D3(BJ)": 6.54, "rev-vdW-DF2": 6.13, "RPBE": 5.03, "ωB97M-V": 6.65}, {"member": "2", "note": "[surface] + 2 CH₃SH → [vacancy] + Mg(SCH₃)₂ + 2 HF. In r²SCAN+rVV10 the vacancy can heal by 1.0 eV.", "r²SCAN+rVV10": 7.63, "HSE06-D3(BJ)": 7.16, "rev-vdW-DF2": 6.86, "RPBE": 5.73, "ωB97M-V": 7.37}], "agreement": {"margin": 0.03, "all methods but RPBE": {"on_each_member's_sign": {"agree": 2, "disagree": 0}, "on_each_pair's_order": {"agree": 1, "disagree": 0}}, "all methods": {"on_each_member's_sign": {"agree": 2, "disagree": 0}, "on_each_pair's_order": {"agree": 1, "disagree": 0}}, "HSE06-D3(BJ) against r²SCAN+rVV10": {"on_each_member's_sign": {"agree": 2, "disagree": 0}, "on_each_pair's_order": {"agree": 1, "disagree": 0}, "mean_difference": -0.42, "mean_absolute_difference_as_percent_of_the_mean_size": 5.8, "mean_absolute_difference_in_changes_between_members_as_percent_of_their_mean_size": 13.9}, "rev-vdW-DF2 against r²SCAN+rVV10": {"on_each_member's_sign": {"agree": 2, "disagree": 0}, "on_each_pair's_order": {"agree": 1, "disagree": 0}, "mean_difference": -0.775, "mean_absolute_difference_as_percent_of_the_mean_size": 10.7, "mean_absolute_difference_in_changes_between_members_as_percent_of_their_mean_size": 1.4}, "ωB97M-V against r²SCAN+rVV10": {"on_each_member's_sign": {"agree": 2, "disagree": 0}, "on_each_pair's_order": {"agree": 1, "disagree": 0}, "mean_difference": -0.26, "mean_absolute_difference_as_percent_of_the_mean_size": 3.6, "mean_absolute_difference_in_changes_between_members_as_percent_of_their_mean_size": 0.0}, "RPBE against r²SCAN+rVV10": {"on_each_member's_sign": {"agree": 2, "disagree": 0}, "on_each_pair's_order": {"agree": 1, "disagree": 0}, "mean_difference": -1.89, "mean_absolute_difference_as_percent_of_the_mean_size": 26.0, "mean_absolute_difference_in_changes_between_members_as_percent_of_their_mean_size": 2.8}}}, {"quantity": "the energy of the whole removal from the bulk crystal, in eV", "methods_and_checks": ["A model of a step in thermal atomic layer etching. Materials and reagents are varied systematically, so this pair needn't be a known or workable etch. Each value is the energy of its equation's right side less the left, so a large positive one is a very unfavourable step. What isn't in square brackets is a gas. Each gas is the one written molecule, though some would condense or form dimers, as those of Al and Ga do strongly. Plane-wave PAW DFT, with no zero-point terms. Learned potentials proposed the structures, r²SCAN+rVV10 converged them, and any other method is a single point on those. RPBE has no dispersion term, so can put a state that dispersion binds, as it does a large adsorbed molecule, far too high. This sort missed our check against the temperatures at which chlorosilanes and TiCl₄ begin to etch fluoride powders, which tests only an order. Over 17 cases, the energy of an atom's whole removal from one flat face in r²SCAN+rVV10 put 28 of 38 like pairs (74%) in the measured order, where the mark was 75% and chance gives 50%. Those cases rest on seven slabs, and no other ligand or sort of surface was tested. With two or more ligands on the atom, one search alone can miss a far lower form. "], "members": [{"member": "1", "note": "[Mg's share of the crystal] + CH₃SH → MgF(SCH₃) + HF.", "r²SCAN+rVV10": 5.08, "HSE06-D3(BJ)": 4.83, "rev-vdW-DF2": 4.52, "RPBE": 3.7, "ωB97M-V": 4.87}, {"member": "2", "note": "[Mg's share of the crystal] + 2 CH₃SH → Mg(SCH₃)₂ + 2 HF.", "r²SCAN+rVV10": 5.79, "HSE06-D3(BJ)": 5.44, "rev-vdW-DF2": 5.25, "RPBE": 4.4, "ωB97M-V": 5.59}], "agreement": {"margin": 0.03, "all methods but RPBE": {"on_each_member's_sign": {"agree": 2, "disagree": 0}, "on_each_pair's_order": {"agree": 1, "disagree": 0}}, "all methods": {"on_each_member's_sign": {"agree": 2, "disagree": 0}, "on_each_pair's_order": {"agree": 1, "disagree": 0}}, "HSE06-D3(BJ) against r²SCAN+rVV10": {"on_each_member's_sign": {"agree": 2, "disagree": 0}, "on_each_pair's_order": {"agree": 1, "disagree": 0}, "mean_difference": -0.3, "mean_absolute_difference_as_percent_of_the_mean_size": 5.5, "mean_absolute_difference_in_changes_between_members_as_percent_of_their_mean_size": 14.1}, "rev-vdW-DF2 against r²SCAN+rVV10": {"on_each_member's_sign": {"agree": 2, "disagree": 0}, "on_each_pair's_order": {"agree": 1, "disagree": 0}, "mean_difference": -0.55, "mean_absolute_difference_as_percent_of_the_mean_size": 10.1, "mean_absolute_difference_in_changes_between_members_as_percent_of_their_mean_size": 2.8}, "ωB97M-V against r²SCAN+rVV10": {"on_each_member's_sign": {"agree": 2, "disagree": 0}, "on_each_pair's_order": {"agree": 1, "disagree": 0}, "mean_difference": -0.205, "mean_absolute_difference_as_percent_of_the_mean_size": 3.8, "mean_absolute_difference_in_changes_between_members_as_percent_of_their_mean_size": 1.4}, "RPBE against r²SCAN+rVV10": {"on_each_member's_sign": {"agree": 2, "disagree": 0}, "on_each_pair's_order": {"agree": 1, "disagree": 0}, "mean_difference": -1.38, "mean_absolute_difference_as_percent_of_the_mean_size": 25.5, "mean_absolute_difference_in_changes_between_members_as_percent_of_their_mean_size": 1.4}}}]}